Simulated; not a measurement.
{"what": "The passage of one Cu atom through monolayer 1T-HfS₂ with two S vacancies, one in each face and as close as they can be.", "series": ["Metals through monolayer 1T-HfS₂ with two S vacancies, one in each face and as close as they can be (the metal changes)", "Cu through openings in monolayer 1T-HfS₂ (the opening changes)", "Cu through sheets with two chalcogen vacancies, one in each face and as close as they can be (the sheet changes)"], "method": "Plane-wave PAW DFT in our DFT code, with a smooth cutoff about 450 eV, Gaussian smearing of 0.01 eV, a dipole correction and a search for lower electronic states at each minimum and top. Structures, and every value that names no other method, are from r²SCAN+rVV10 on Γ alone, at its own lattice constant. The values of HSE06+rVV10, rev-vdW-DF2, RPBE are single points at those structures, and not their own minima or saddles. HSE06's rVV10 has our DFT code's own fitted damping. RPBE has no dispersion. Each value under energies includes the change that r²SCAN+rVV10 gave on a Γ-centred 3×3 k-mesh. The periodic cell is neutral, with one guest, and the sheet free-standing, with no substrate, metal film or field. Energies are static, with no zero-point or thermal terms, and with collinear spin and no spin–orbit coupling.", "search": "The learned potential PET-MAD-S 1.6 proposed the structures: it dropped the atom on up to ten spots of each face (or of one, where they're alike) and put it at 16 random places in the sheet, all within 3.4 Å of the defect's middle, and relaxed 8 ways through, of which 1 had its minima relaxed in DFT. The minima and tops given here were then relaxed in r²SCAN+rVV10, with every atom free and the cell fixed, the tops by a climbing elastic band. The atom was also dropped into the widest channel in r²SCAN+rVV10 itself. The path is the lowest over all those hops, which may be joined through copies by symmetry. Hops that looked far lower than the highest weren't climbed. No path was tried on which the atom stays behind in place of one of the sheet's, so a lower route may exist.", "lab_check": "The barriers are unchecked, as we found no measured one for a metal's passage through a known opening. Against related measurements, mostly on supported sheets or bulk crystals, r²SCAN+rVV10 missed two of our marks. Taking a top under the free atom's energy plus 0.3 eV as passable, it gave 4 of 5 reported outcomes (3 of them inferred with DFT's help), but not the only one that was blocked, Au at bilayer silica. For K on graphene it gave a binding 46% (0.46 eV) stronger, and a height just over 7% lower, than those on graphite, against marks of 25% and 7%. It met our marks on 6 bond lengths in graphene's holes (1.2% off on average; 4 are EXAFS fits of N-doped carbon powders) and on adatoms' sites and magnetism (5 of 6 right, but not Co's site).", "known_errors": "The search can miss a lower path or minimum. A second one, with other random starts and twice the effort, moved 5 of 58 random cases' barriers by over 0.1 eV: one down by 0.4 eV (53%), and four up by 8 to 14%. Another learned potential led DFT to a barrier over 0.1 eV lower in 2 of 27 (by 4 to 5%), and to such a deeper minimum in 1 of 28 (by 7% of its binding). Cells about twice as large moved 10 barriers by 0.05 eV on average (1.5% of their mean, but 45% of the smallest), and their binding energies by up to 7%, though the cases that depend most on the k-mesh weren't among them. In 4 cases VASP, on the same structures, differed by up to 0.02 eV in the barrier (at most 8%) and up to 0.13 eV in the binding energy (29% of that one).", "definitions": "A minimum counts if the guest has pulled none of the sheet's atoms from its place and lies within 4.2 Å of the defect's axis, or else only where no other was found. A landing is the lowest such one that an atom dropped from that side relaxed into, which can lie within the sheet, or at which the proposed paths stopped at over 1.9 Å from the middle on that side, if the way from there has the same top. A barrier is the path's top over that landing, so it leaves out the energy to get away again afterwards. The binding energy is the free atom's and the empty sheet's, less that of the deepest minimum that counts, which needn't lie on the path. A height is over the sheet's middle plane, as that lies about the atom. The solid metal is fcc Cu.", "empty_sheet": {"cell": "Hf16S30", "unstrained_lattice_constant_A": 3.633, "faces_are_alike": true, "widest_straight_channel_radius_to_the_nuclei_A": 2.2, "cell_moment_muB": {"r²SCAN+rVV10": 2.0, "HSE06+rVV10": 2.0, "rev-vdW-DF2": 2.0, "RPBE": 2.0}, "about_the_moments": "On the finer k-mesh r²SCAN+rVV10 gives the cell 1.78 μB, so these moments, and the splitting of any levels, come partly from the coarser one.", "highest_filled_and_lowest_empty_level_from_the_upper_vacuum_eV": {"r²SCAN+rVV10": [-5.05, -4.95], "HSE06+rVV10": [-5.07, -4.81]}, "about": "This is the lowest form that was found from starts near the plain cut. One whose atoms have hopped to other sites could be lower.", "largest_move_as_the_opening_relaxed_A": 0.38}, "free_atom_moment_muB": {"r²SCAN+rVV10": 1.0, "HSE06+rVV10": 1.0, "rev-vdW-DF2": 1.0, "RPBE": 1.0}, "energies": {"barrier_from_above_eV": {"r²SCAN+rVV10": 1.01, "HSE06+rVV10": 1.01, "rev-vdW-DF2": 0.81, "RPBE": 1.0}, "binding_energy_eV": {"r²SCAN+rVV10": 3.87, "HSE06+rVV10": 3.3, "rev-vdW-DF2": 3.42, "RPBE": 2.78}, "top_over_the_free_atom_eV": {"r²SCAN+rVV10": -2.86, "HSE06+rVV10": -2.29, "rev-vdW-DF2": -2.61, "RPBE": -1.78}, "deepest_minimum_over_the_solid_metal_eV": {"r²SCAN+rVV10": 0.26}, "top_over_the_solid_metal_eV": {"r²SCAN+rVV10": 1.28}, "deepest_minimum_over_an_adatom_on_the_perfect_sheet_eV": {"r²SCAN+rVV10": -0.98, "HSE06+rVV10": -0.9, "rev-vdW-DF2": -0.88, "RPBE": -0.81}, "top_over_an_adatom_on_the_perfect_sheet_eV": {"r²SCAN+rVV10": 0.03, "HSE06+rVV10": 0.11, "rev-vdW-DF2": -0.08, "RPBE": 0.19}}, "agreement": {"barrier_from_above": "The 4 functionals span 0.20 eV (20% of r²SCAN+rVV10's value), and agree on the sign.", "binding_energy": "The 4 functionals span 1.09 eV (28% of r²SCAN+rVV10's value), and agree on the sign.", "top_over_the_free_atom": "The 4 functionals span 1.08 eV (38% of r²SCAN+rVV10's value), and agree on the sign."}, "rates": {"about": "log₁₀ of the passages a second of an atom at the upper landing, by Arrhenius's law with an assumed, and not calculated, attempt frequency of 10¹³ per second. It leaves out getting away on the far side, and the atom's leaving by easier ways.", "at_100_C": {"r²SCAN+rVV10": -0.6, "HSE06+rVV10": -0.6, "rev-vdW-DF2": 2.1, "RPBE": -0.5, "spread_in_decades": 2.7}, "at_400_C": {"r²SCAN+rVV10": 5.4, "HSE06+rVV10": 5.4, "rev-vdW-DF2": 6.9, "RPBE": 5.5, "spread_in_decades": 1.5}}, "landing_from_above": {"height_A": 1.13, "nearest_neighbours_A": {"S": [2.27, 2.27], "Hf": [2.58, 2.58, 2.92]}, "guest_hirshfeld_moment_muB": 0.02, "guest_bader_charge_e": -0.39, "largest_move_of_a_sheet_atom_A": 0.11, "cell_moment_muB": {"r²SCAN+rVV10": 1.0, "HSE06+rVV10": 1.0, "rev-vdW-DF2": 1.0, "RPBE": 1.0}, "highest_filled_and_lowest_empty_level_from_the_upper_vacuum_eV": {"r²SCAN+rVV10": [-5.03, -4.93], "HSE06+rVV10": [-5.05, -4.77]}}, "top_of_the_path": {"height_A": 0.4, "nearest_neighbours_A": {"Hf": [2.51, 2.51, 2.6]}, "guest_hirshfeld_moment_muB": 0.01, "guest_bader_charge_e": -0.48, "largest_move_of_a_sheet_atom_A": 0.19, "cell_moment_muB": {"r²SCAN+rVV10": 1.0, "HSE06+rVV10": 1.0, "rev-vdW-DF2": 1.0, "RPBE": 1.0}, "about_the_moments": "On the finer k-mesh r²SCAN+rVV10 gives the cell 0.55 μB, so these moments, and the splitting of any levels, come partly from the coarser one.", "highest_filled_and_lowest_empty_level_from_the_upper_vacuum_eV": {"r²SCAN+rVV10": [-5.17, -5.01], "HSE06+rVV10": [-5.22, -4.85]}, "energy_of_bending_the_sheet_alone_eV": 0.19}, "path": {"about": "From above to below, in r²SCAN+rVV10, without the finer mesh. Energies count from the landing from above, and the images' include the smearing's entropy.", "steps": [{"minimum_eV": 0.0, "height_A": 1.13, "nearest_neighbours_A": {"S": [2.27, 2.27], "Hf": [2.58, 2.58, 2.92]}}, {"hop": "climbed", "top_eV": 0.96, "images_height_A": [1.13, 1.3, 1.43, 1.12, 0.4, -0.16, -0.76, -1.13], "images_eV": [0.0, 0.17, 0.27, 0.47, 0.96, 0.67, 0.15, 0.0], "images_cell_moment_muB": [1.0, 1.0, 1.0, 1.0, 1.0, 1.0, 1.0, 1.0]}, {"minimum_eV": 0.0, "height_A": -1.13, "nearest_neighbours_A": {"S": [2.27, 2.27], "Hf": [2.58, 2.58, 2.92]}}], "crosses_this_far_from_the_axis_A": 0.9}, "structures": {"about": "Cartesian positions in Å, from r²SCAN+rVV10, of the guest and of 24 of the sheet's atoms about its way.", "cell": [[14.533, 0.0, 0.0], [-7.267, 12.586, 0.0], [0.0, 0.0, 17.0]], "empty": ["Hf -1.06 1.83 0.00", "Hf -2.77 4.80 0.00", "S -0.89 3.70 1.48", "S -2.76 2.62 -1.48", "Hf 2.77 -4.80 0.00", "Hf 1.06 -1.83 0.00", "S 2.75 -2.62 1.48", "S 0.89 -3.70 -1.48", "Hf 2.98 1.72 -0.24", "S 4.49 0.56 1.36", "S 2.60 -0.50 -1.38", "Hf 0.92 4.74 -0.04", "S 2.73 3.61 1.36", "S 0.87 2.50 -1.38", "S -0.92 5.75 -1.47", "Hf 4.57 -1.57 -0.05", "S 4.68 2.70 -1.57", "Hf -4.57 1.57 0.05", "S -2.60 0.50 1.38", "S -4.49 -0.56 -1.36", "Hf -0.92 -4.74 0.05", "Hf -2.97 -1.72 0.24", "S -0.87 -2.50 1.38", "S -2.73 -3.61 -1.36"], "landing_from_above": ["Cu -0.57 -0.33 1.15", "Hf -1.00 1.91 -0.05", "Hf -2.78 4.80 -0.03", "S -0.89 3.74 1.48", "S -2.80 2.64 -1.49", "Hf 2.77 -4.81 -0.03", "Hf 1.15 -1.82 -0.05", "S 2.79 -2.64 1.48", "S 0.88 -3.75 -1.49", "Hf 2.88 1.67 -0.20", "S 4.47 0.54 1.37", "S 2.67 -0.52 -1.45", "Hf 0.92 4.78 -0.06", "S 2.70 3.60 1.37", "S 0.88 2.57 -1.46", "S -0.92 5.77 -1.49", "Hf 4.60 -1.59 -0.06", "S 4.61 2.66 -1.51", "Hf -4.57 1.60 0.03", "S -2.64 0.56 1.44", "S -4.47 -0.56 -1.33", "Hf -0.90 -4.75 0.03", "Hf -2.98 -1.72 0.28", "S -0.84 -2.57 1.44", "S -2.72 -3.59 -1.33"], "top_of_the_path": ["Cu 0.85 0.49 0.42", "Hf -1.17 1.94 0.10", "Hf -2.79 4.82 -0.02", "S -0.92 3.83 1.53", "S -2.81 2.65 -1.50", "Hf 2.78 -4.83 -0.02", "Hf 1.09 -1.99 0.10", "S 2.86 -2.71 1.53", "S 0.89 -3.76 -1.50", "Hf 3.02 1.74 -0.26", "S 4.52 0.57 1.35", "S 2.59 -0.54 -1.31", "Hf 0.91 4.75 -0.01", "S 2.76 3.63 1.35", "S 0.83 2.51 -1.31", "S -0.91 5.76 -1.48", "Hf 4.57 -1.59 -0.01", "S 4.71 2.72 -1.61", "Hf -4.59 1.58 0.03", "S -2.67 0.51 1.42", "S -4.46 -0.57 -1.36", "Hf -0.92 -4.77 0.03", "Hf -2.96 -1.71 0.28", "S -0.89 -2.57 1.42", "S -2.72 -3.58 -1.36"]}, "run_times": ["relaxation with r²SCAN+rVV10 in our DFT code (3 atoms): 8 s on 8 vCPUs (AMD EPYC).", "starting structures, relaxed by the learned potential PET-MAD-S 1.6 (46 atoms): 45 s on 4 vCPUs (AMD EPYC).", "r²SCAN+rVV10 relaxations in our DFT code, with searches for lower electronic states, 22 runs (46 to 47 atoms): 82 to 911 s each on 16 vCPUs (AMD EPYC).", "a search for resting places and paths, by the learned potential PET-MAD-S 1.6 (47 atoms): 509 s on 8 vCPUs (AMD EPYC).", "r²SCAN+rVV10 climbing elastic band in our DFT code, with a search for lower electronic states at its top (47 atoms): 401 s on 16 vCPUs (AMD EPYC).", "single points in our DFT code, with searches for lower electronic states, by r²SCAN+rVV10, rev-vdW-DF2, RPBE, 4 runs (1 to 47 atoms): 31 to 856 s each on 16 vCPUs (AMD EPYC).", "HSE06+rVV10 single point in our DFT code, started from r²SCAN+rVV10's, with searches for lower electronic states, 4 runs (1 to 47 atoms): 22 to 53 s each on one H200.", "single points in our DFT code, with searches for lower electronic states, by r²SCAN+rVV10 (46 atoms): 121 s on 16 vCPUs (AMD EPYC).", "r²SCAN+rVV10 relaxation of the solid metal in our DFT code (1 atoms): 8 s on 8 vCPUs (AMD EPYC)."]}